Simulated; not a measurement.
{"subject": "InGaZnO₄ with Si on 25% of the Ga sites (3.1×10²¹ cm⁻³)", "series": ["Dopants on 25% of the Ga sites of InGaZnO₄ (3.1×10²¹ cm⁻³)", "Si on Ga in InGaZnO₄"], "host": {"name": "InGaZnO₄", "space_group": "R3m", "conventional_vectors_ang": {"a": [-1.655, 2.867, 0.0], "b": [3.311, 0.0, 0.0], "c": [0.0, 0.0, -25.765]}, "about": "Its lattice was relaxed beforehand in our DFT code, with r²SCAN. It's a crystal with its Ga and Zn in separate layers. Real IGZO has those mixed, and in transistors is mostly amorphous.", "conduction_edge_at": "Γ", "valence_edge_at": "0.33 of the way from Γ to Z"}, "cell": {"about": "One neutral dopant in a periodic cell with the undoped lattice, so the dopants form an ordered array, all of them substitutional, with no pairs, clusters or compensating defects. It doesn't show whether so much can be dissolved, or how much of it would be active in a real sample. In particular, one neutral dopant can't form a negative DX centre by taking another's electron.", "formula": "Zn4In4Ga3O16Si", "nearest_dopants_apart_ang": 6.6, "vectors_ang": [[-3.311, 5.734, 0.0], [6.621, 0.0, 0.0], [0.0, -3.823, -8.588]]}, "structure": {"method": "r²SCAN in VASP 6.6.1 (our patched build), on a k-mesh of 4×4×4, shifted off Γ, with our own optimiser. PBEsol first relaxed 6 starts with no symmetry in a cell of 63 atoms: the dopant on its site, with its neighbours moved out or in, with a bond broken in either of two ways, and shaken. r²SCAN then relaxed the lowest few there, each with the symmetry that it nearly had, and the best once more with no symmetry and a bond stretched. The lowest, and up to three others that might be lower at this concentration, were then relaxed in this cell. A form with less symmetry is taken only if it's lower by about 0.03 eV. In r²SCAN, a dopant whose valence differs from the replaced atom's began with a moment, and unless one is given lost it, or was lower without it. A hybrid's own relaxation, which wasn't run, might trap a carrier that this leaves free.", "site": "Ga site, beside 5 O", "point_group": "3m", "keeps_the_site's_symmetry": true, "dopant's_move_ang": 0.02, "bonds_ang": ["O 1.708", "O 1.708", "O 1.708", "O 1.818", "O 1.856"], "the_replaced_atom's_bonds_ang": ["O 1.911", "O 1.911", "O 1.911", "O 1.954", "O 1.971"], "atoms_near_the_dopant_ang": ["Si 0.000 0.000 0.000", "O -1.479 0.854 -0.028", "O 1.479 0.854 -0.028", "O 0.000 -1.708 -0.028", "O 0.000 0.000 1.818", "O 0.000 0.000 -1.856", "Zn -1.640 0.947 -2.565", "Zn 1.640 0.947 -2.565", "Zn 0.000 -1.893 -2.565"]}, "lattice_strain": {"method": "r²SCAN in VASP 6.6.1 (our patched build): the doped cell's stress, less the undoped cell's and corrected for the plane waves' cutoff and the forces left on its atoms, over the host's stiffness. This is the strain that would free the cell, to first order, averaged over the dopant's orientations. It includes the free carriers' own effect. The bands below are at the undoped lattice, and the gap's further change is the undoped host's under this strain, in r²SCAN.", "known_error": "Against measured lattices, for 17 dopants in Si, Ge, diamond, GaAs, GaSb and two oxides, the median error in the strain over the dopants' density was 0.25 Å³, or 9%, with every sign right, which passed our check. In those oxides, Nb's in SrTiO₃ was 1% too large, and Sn's in In₂O₃ 37% too small. It has no layered host.", "mean_linear_strain_percent": -0.147, "by_axis_percent": {"across c": 0.017, "along c": -0.476}, "linear_strain_over_the_dopants'_density_ang3": -0.48, "gap's_further_change_eV": 0.025}, "bands": {"method": "Each method is a self-consistent run in VASP 6.6.1 (our patched build) on the structure above, with a Gaussian smearing of 0.08 eV and no spin–orbit coupling. Our own script unfolds its orbitals by projecting them on the host's Bloch states. A doped cell's band edge is where most of the weight of the host's edge state has gone, so the dopant's own states may lie in the gap beyond it. Where the dopant splits degenerate states, an edge or valley is the mean of those that fold onto one k-point of the cell. Changes are from the same cell with no dopant, and an edge's own shift is against the mean potential at the cores of the host's atoms beyond the dopant's neighbours. A share on an atom is that of the weight within all the atoms' spheres. Carriers count as free where over half of their orbital (or 35%, if that gives a whole number of them) lies on the host's few states nearest the edge, or nearly all on its nearest dozen, and the edge itself holds some. Two filled orbitals that share one such state evenly count as one. The plane waves reach 430 eV, with the PAW files Ga_d_GW, In_d_GW, O_GW, Si_GW and Zn_GW. The undoped host's Fermi surface for that many carriers comes from fine k-meshes of its primitive cell, in the same method, at 0 K, and gives the rigid bands' values. The unfolded band's shift and slope at 2 pairs of k-points then give the values with the dopant, and those with the same carriers in a uniform background in its place. Those points lie away from the array's Bragg planes, on HSE06's surface for the nearest of 0.5, 1, 2 or 3 carriers in the cell. An ordered array also slows an orbital just by mixing in the host's states that it folds nearby, as a random alloy wouldn't. So the slope is divided by that which the same mixture of up to 14 of the nearest would have in the rigid bands. The Fermi level and the edges keep the array's repulsion between those states, except among nearly level ones, whose mean is taken. The optical mass is ne²/ε₀ωp², with ωp unscreened, so a measured plasma edge lies lower by about √ε∞. It has no enhancement by phonons. None of these functionals has the carriers' dynamical screening, which narrows a real doped crystal's gap, and only the hybrid has part of their exchange. The absorption edge is the lowest vertical transition that the carriers don't block, whether or not it's allowed, with no excitons or band tails. The band that holds no carriers is taken to shift as its edge does. The array folds host states near the conduction edge onto each other, and the dopant's self-consistent potential mixes them. The scattering potential is the root-mean-square matrix element between those that first become nearly level, about 2.69 eV from the edge and 1.12 Å⁻¹ apart, times the cell's volume. Where a second band is nearly level at the same wavevector, the mean includes the element with it too, which may be zero by symmetry. In the Born approximation the rate of scattering between them goes as its square. It isn't a mobility, and says nothing of scattering between other states. It's left out where the dopant mixes them strongly with further levels.", "known_error": "The masses missed our check against measured plasma energies: for 10 pairs of host and dopant, HSE06's median error was 32%, and the meta-GGAs' 19 to 34%. In HSE06, Mo in In₂O₃ got no mass, and counts as a miss. P in Ge was within 1%, Sn in In₂O₃ about 10% too light, C in GaAs 45% too heavy, and Nb in SrTiO₃ 65% too light. Two labs' masses for Al in ZnO themselves differ by a factor of 1.8. The rise of the absorption edge, or of the Fermi level over the valence edge, missed our check: for 10 donors in oxides and GaN, HSE06's was always above the measured one, by a median of 0.24 eV, or 82%, and the meta-GGAs' by 0.23 to 0.29 eV. It had the right order in 39 of the 41 pairs of one lab's samples that differ by over 0.05 eV. The gap's narrowing by carriers missed our check: for Si in β-Ga₂O₃ and Zn in GaAs, HSE06 gave only about 12% of that inferred from measurements, and the meta-GGAs about 5%. In our tests on F in ZnO and Al in Si, a cutoff of 620 eV with finer grids moved the meta-GGAs' change of gap, Fermi level and mass by at most 1%. For Al in 54 atoms of Si, a finer k-mesh moved HSE06's by 3%, 1% and under 1%. The array's shape matters. For 147 dopants in two shapes of cell, scaled to one concentration, r²SCAN's change of gap differed by a median of 0.012 eV (28% of it), and for one in ten by over 0.04 eV, or more than its own size. Between two shapes of cell, for 120 donors and acceptors in r²SCAN, the dopant's effect on the Fermi level differed by a median of 0.006 eV (2% of its depth), and for one in ten by over 0.04 eV (9%). Its effect on the mass differed by under 4% of the mass for nine in ten. ", "HSE06, a screened hybrid": {"k_mesh": "3×3×3, through Γ", "spin": "It was run without spin.", "outcome": "Each dopant gives 1 free electron to the host's conduction band, or 3.1×10²¹ cm⁻³.", "undoped_gap_eV": 2.996, "gap_change_eV": -0.258, "conduction_edge": {"shift_eV": -0.383, "weight_kept_percent": 98, "on_the_dopant_percent": 3.5}, "valence_edge": {"shift_eV": -0.124, "weight_kept_percent": 92, "on_the_dopant_percent": 0.1}, "free_electrons": {"with_the_dopant": {"fermi_level_above_the_conduction_edge_eV": 2.002, "fermi_level_above_the_valence_edge_eV": 4.739, "absorption_edge's_rise_eV": 1.745, "optical_mass_in_electron_masses": 0.64, "unscreened_plasma_energy_eV": 2.57}, "undoped_in_a_uniform_background": {"gap_change_eV": -0.244, "fermi_level_above_the_conduction_edge_eV": 2.116, "absorption_edge's_rise_eV": 1.874, "optical_mass_in_electron_masses": 0.607, "unscreened_plasma_energy_eV": 2.64}, "undoped_with_rigid_bands": {"fermi_level_above_the_conduction_edge_eV": 2.006, "absorption_edge's_rise_eV": 2.008, "optical_mass_in_electron_masses": 0.634, "optical_mass_by_axis": {"across c": 0.532}, "unscreened_plasma_energy_eV": 2.58, "states_at_the_fermi_level_per_eV_cm3": 3.2e+21}}, "band_at_the_fermi_surface": {"slope_over_the_undoped_band's": 0.99, "at_each_pair_of_k_points": [0.99, 0.99], "with_only_the_seven_nearest_put_down_to_the_array": 0.98, "with_the_array's_own_slowing": 0.95, "weight_kept_percent": 91, "on_the_dopant_percent": 2.9, "mostly_in_its_shell": "s", "on_the_replaced_atom_when_undoped_percent": 4.3}, "scattering_potential_for_electrons_eV_ang3": 45.0, "notes": ["The dopant's effect on the Fermi level's depth is uncertain. Against the uniform background it's -0.11 eV by the sampled k-points, but -0.08 eV by the two cells' own k-meshes, of a depth of 2.00 eV."]}, "r²SCAN, a meta-GGA": {"k_mesh": "6×6×6, shifted off Γ", "spin": "It was run without spin.", "outcome": "Each dopant gives 1 free electron to the host's conduction band, or 3.1×10²¹ cm⁻³.", "undoped_gap_eV": 1.748, "gap_change_eV": 0.003, "conduction_edge": {"shift_eV": -0.128, "weight_kept_percent": 98, "on_the_dopant_percent": 3.2}, "valence_edge": {"shift_eV": -0.131, "weight_kept_percent": 95, "on_the_dopant_percent": 0.1}, "free_electrons": {"with_the_dopant": {"fermi_level_above_the_conduction_edge_eV": 1.885, "fermi_level_above_the_valence_edge_eV": 3.636, "absorption_edge's_rise_eV": 1.89, "optical_mass_in_electron_masses": 0.692, "unscreened_plasma_energy_eV": 2.47}, "undoped_in_a_uniform_background": {"gap_change_eV": -0.003, "fermi_level_above_the_conduction_edge_eV": 1.997, "absorption_edge's_rise_eV": 1.996, "optical_mass_in_electron_masses": 0.653, "unscreened_plasma_energy_eV": 2.55}, "undoped_with_rigid_bands": {"fermi_level_above_the_conduction_edge_eV": 1.979, "absorption_edge's_rise_eV": 1.981, "optical_mass_in_electron_masses": 0.655, "optical_mass_by_axis": {"across c": 0.56}, "unscreened_plasma_energy_eV": 2.54, "states_at_the_fermi_level_per_eV_cm3": 3.4e+21}}, "band_at_the_fermi_surface": {"slope_over_the_undoped_band's": 0.95, "at_each_pair_of_k_points": [0.95, 0.95], "with_only_the_seven_nearest_put_down_to_the_array": 0.94, "with_the_array's_own_slowing": 0.91, "weight_kept_percent": 91, "on_the_dopant_percent": 2.7, "mostly_in_its_shell": "s", "on_the_replaced_atom_when_undoped_percent": 4.3}, "scattering_potential_for_electrons_eV_ang3": 40.0, "notes": ["The dopant's effect on the Fermi level's depth is uncertain. Against the uniform background it's -0.11 eV by the sampled k-points, but -0.06 eV by the two cells' own k-meshes, of a depth of 1.88 eV."]}, "TASK, a meta-GGA made for band gaps": {"k_mesh": "6×6×6, shifted off Γ", "spin": "It was run without spin.", "outcome": "Each dopant gives 1 free electron to the host's conduction band, or 3.1×10²¹ cm⁻³.", "undoped_gap_eV": 2.669, "gap_change_eV": -0.062, "conduction_edge": {"shift_eV": -0.212, "weight_kept_percent": 97, "on_the_dopant_percent": 3.3}, "valence_edge": {"shift_eV": -0.15, "weight_kept_percent": 96, "on_the_dopant_percent": 0.1}, "free_electrons": {"with_the_dopant": {"fermi_level_above_the_conduction_edge_eV": 1.803, "fermi_level_above_the_valence_edge_eV": 4.41, "absorption_edge's_rise_eV": 1.744, "optical_mass_in_electron_masses": 0.691, "unscreened_plasma_energy_eV": 2.47}, "undoped_in_a_uniform_background": {"gap_change_eV": -0.074, "fermi_level_above_the_conduction_edge_eV": 1.933, "absorption_edge's_rise_eV": 1.862, "optical_mass_in_electron_masses": 0.646, "unscreened_plasma_energy_eV": 2.56}, "undoped_with_rigid_bands": {"fermi_level_above_the_conduction_edge_eV": 1.899, "absorption_edge's_rise_eV": 1.901, "optical_mass_in_electron_masses": 0.652, "optical_mass_by_axis": {"across c": 0.548}, "unscreened_plasma_energy_eV": 2.55, "states_at_the_fermi_level_per_eV_cm3": 3.3e+21}}, "band_at_the_fermi_surface": {"slope_over_the_undoped_band's": 0.94, "at_each_pair_of_k_points": [0.94, 0.94], "with_only_the_seven_nearest_put_down_to_the_array": 0.94, "with_the_array's_own_slowing": 0.9, "weight_kept_percent": 89, "on_the_dopant_percent": 2.8, "mostly_in_its_shell": "s", "on_the_replaced_atom_when_undoped_percent": 4.8}, "scattering_potential_for_electrons_eV_ang3": 50.0, "notes": ["The dopant's effect on the Fermi level's depth is uncertain. Against the uniform background it's -0.13 eV by the sampled k-points, but -0.07 eV by the two cells' own k-meshes, of a depth of 1.80 eV."]}, "LAK, a meta-GGA made for gaps and bonding": {"k_mesh": "6×6×6, shifted off Γ", "spin": "It was run without spin.", "outcome": "Each dopant gives 1 free electron to the host's conduction band, or 3.1×10²¹ cm⁻³.", "undoped_gap_eV": 1.981, "gap_change_eV": 0.018, "conduction_edge": {"shift_eV": -0.115, "weight_kept_percent": 97, "on_the_dopant_percent": 3.3}, "valence_edge": {"shift_eV": -0.133, "weight_kept_percent": 95, "on_the_dopant_percent": 0.1}, "free_electrons": {"with_the_dopant": {"fermi_level_above_the_conduction_edge_eV": 1.852, "fermi_level_above_the_valence_edge_eV": 3.851, "absorption_edge's_rise_eV": 1.872, "optical_mass_in_electron_masses": 0.68, "unscreened_plasma_energy_eV": 2.49}, "undoped_in_a_uniform_background": {"gap_change_eV": 0.034, "fermi_level_above_the_conduction_edge_eV": 1.961, "absorption_edge's_rise_eV": 1.998, "optical_mass_in_electron_masses": 0.641, "unscreened_plasma_energy_eV": 2.57}, "undoped_with_rigid_bands": {"fermi_level_above_the_conduction_edge_eV": 1.952, "absorption_edge's_rise_eV": 1.954, "optical_mass_in_electron_masses": 0.642, "optical_mass_by_axis": {"across c": 0.554}, "unscreened_plasma_energy_eV": 2.57, "states_at_the_fermi_level_per_eV_cm3": 3.4e+21}}, "band_at_the_fermi_surface": {"slope_over_the_undoped_band's": 0.94, "at_each_pair_of_k_points": [0.95, 0.94], "with_only_the_seven_nearest_put_down_to_the_array": 0.94, "with_the_array's_own_slowing": 0.91, "weight_kept_percent": 90, "on_the_dopant_percent": 2.8, "mostly_in_its_shell": "s", "on_the_replaced_atom_when_undoped_percent": 4.5}, "scattering_potential_for_electrons_eV_ang3": 43.0, "notes": ["The dopant's effect on the Fermi level's depth is uncertain. Against the uniform background it's -0.11 eV by the sampled k-points, but -0.05 eV by the two cells' own k-meshes, of a depth of 1.85 eV."]}}, "run_times": ["PBEsol relaxation of a doped cell in VASP, 6 runs (63 atoms): 286 to 1,143 s each on 8 vCPUs (AMD EPYC).", "r²SCAN relaxation of a doped cell in VASP, 5 runs (63 atoms): 666 to 4,225 s each on 32 vCPUs (AMD EPYC, Intel Xeon).", "r²SCAN relaxation of a doped cell in VASP (28 atoms): 972 s on 8 vCPUs (AMD EPYC).", "r²SCAN bands of the doped cell in VASP (28 atoms): 720 s on 16 vCPUs (Intel Xeon).", "r²SCAN stress of the doped cell in VASP (28 atoms): 834 s on 16 vCPUs (Intel Xeon).", "r²SCAN stress of the undoped cell in VASP (28 atoms): 1,023 s on 16 vCPUs (AMD EPYC).", "r²SCAN bands of the undoped cell in VASP (28 atoms): 681 s on 16 vCPUs (AMD EPYC).", "r²SCAN bands of the undoped cell with carriers in a uniform background in VASP (28 atoms): 618 s on 16 vCPUs (AMD EPYC).", "TASK bands of the doped cell in VASP (28 atoms): 768 s on 16 vCPUs (AMD EPYC).", "TASK bands of the undoped cell in VASP (28 atoms): 800 s on 16 vCPUs (Intel Xeon).", "TASK bands of the undoped cell with carriers in a uniform background in VASP (28 atoms): 610 s on 16 vCPUs (AMD EPYC).", "LAK bands of the doped cell in VASP (28 atoms): 712 s on 16 vCPUs (AMD EPYC).", "LAK bands of the undoped cell in VASP (28 atoms): 643 s on 16 vCPUs (AMD EPYC).", "LAK bands of the undoped cell with carriers in a uniform background in VASP (28 atoms): 654 s on 16 vCPUs (AMD EPYC).", "HSE06 bands of the doped cell in VASP (28 atoms): 1,817 s on 32 vCPUs (Intel Xeon).", "HSE06 bands of the undoped cell in VASP (28 atoms): 2,366 s on 32 vCPUs (AMD EPYC).", "HSE06 bands of the undoped cell with carriers in a uniform background in VASP (28 atoms): 2,464 s on 32 vCPUs (AMD EPYC)."]}